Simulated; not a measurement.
{"formula": "MnCuAu4", "space_group": "C2/m", "property": "orbital make-up of the electronic states", "method": {"name": "r²SCAN, with Löwdin's projections of the states", "program": "our DFT code", "known_error": "In our tests on 61 crystals, our DFT code and VASP agreed within 0.05 eV on a centre and 1 point on a share nine times in ten, but another choice of orbitals often changes a share by 10 to 60% of itself, and typically moves a centre by 0.1 eV, or by 0.3 for an early metal's d and 0.7 for a metal's p."}, "notes": ["Our DFT code projects the states on free atoms' orbitals, made orthogonal by Löwdin's method, and our own script averages over energy, so counts and shares are approximate.", "A shell's centre is the mean energy of the middle 80% of its filled states, over all its element's atoms, and its marks are the means around their 10% and 90% points. Its count includes its share of the bonds, so a formally empty shell has one too.", "Energies are from the Fermi level, and states are counted down to −12 eV. A shell may have gaps between its marks, so its centre is a mean and needn't be a level. Weight in a distant band can pull a mark far out, and the centre too.", "Densities of states are of both spins, and are converged to about 5%, except beside narrow peaks and in dips. Those at the Fermi level are averaged over about 0.1 eV, so beside a steep edge they take in its tail.", "These states are calculated without spin–orbit coupling, which would split Au 5d.", "The remaining notes are on the crystal's structure and ground state.", "r²SCAN can give a metal moments that are too large, or that the real one lacks, and can choose the wrong order."], "caution": "Some of these results are doubtful; see the notes after them.", "structure": {"cell": {"a": 9.504, "b": 3.647, "c": 5.896, "beta": 107.75}, "sites": [["Mn", "2a", 0, 0, 0], ["Cu", "2c", 0, 0, 0.5], ["Au", "4i", 0.3391, 0, 0.1736], ["Au", "4i", 0.3462, 0, 0.6668]], "relaxed_in": "r²SCAN", "starting_structure": "a calculated one from the Alexandria database"}, "values": {"filled_shells": {"Mn 3d": {"electrons_per_atom": 5.5, "centre_eV": -3.44, "lower_mark_eV": -5.6, "upper_mark_eV": -1.8}, "Cu 3d": {"electrons_per_atom": 9.8, "centre_eV": -2.48, "lower_mark_eV": -4.3, "upper_mark_eV": -1.8}, "Au 5d": {"electrons_per_atom": 9.7, "centre_eV": -4.69, "lower_mark_eV": -6.5, "upper_mark_eV": -2.6}}, "states_at_the_fermi_level_per_eV_per_atom": 0.35, "mean_states_per_eV_per_atom_in_ranges_from_the_fermi_level": {"−1.5 to 0 eV": 0.33, "−0.3 to 0 eV": 0.34, "0 to 0.3 eV": 0.34, "0 to 1.5 eV": 0.31}, "shares_at_the_fermi_level_percent": {"Mn 3d": 17, "Au 5d": 15, "Cu 3d": 7, "the rest": 61}, "states_at_the_fermi_level_per_eV_per_atom_of_its_element": {"Mn 3d": 0.34, "Cu 3d": 0.15, "Au 5d": 0.08}}, "ground_state": {"method": "r²SCAN", "program": "our DFT code", "energy_above_hull_meV_per_atom": 25, "magnetic_order": "antiferromagnetic"}, "notes_on_the_results": {"notes": ["Within 1.5 eV of the Fermi level the density of states, per eV and atom and averaged over about 0.1 eV, is highest (0.48) at the upper end of that range. Within 1.5 eV of the Fermi level it is lowest (0.26) at +0.80 eV.", "The rest of the states lies in shells that aren't named, such as most elements' outer s, or in no orbital, as between the atoms. At the Fermi level it is so large that the named shells are a poor description. Most metals' empty p shells aren't projected on, so their neighbours' counts and shares take in part of that weight."]}, "run_times": {"this_property": ["Our DFT code, r²SCAN single point with density of states (12 atoms, 11×11×11 k-mesh, 19×19×19 k-mesh for the density of states, spin-polarised): 4.8 min on 16 vCPUs (AMD EPYC)."]}}